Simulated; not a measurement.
{"formula": "Gd2V2O7", "space_group": "P-1", "property": "infrared spectrum", "method": {"name": "r²SCAN+U (U = 1 eV on V), from the harmonic vibrations at Γ and the Born charges, with those charges from Berry phases, and with the electronic permittivity in HSE06", "program": "dft", "known_error": "In our tests of r²SCAN on 200 measured infrared and Raman lines of 41 crystals, half of the frequencies were within 1.6% and nine in ten within 7%, soft ones worst, but no intensity was compared with a measurement; none of those tests was on a magnet."}, "notes": ["In our tests HSE06's electronic permittivity was 5% below the measured one in MnO, and 7 to 25% below PBEsol+U's in four oxides.", "By symmetry, the optical modes are 33Ag, seen in Raman spectra alone; and 30Au, seen in infrared spectra alone.", "Only a few kinds of bond are examined in naming a mode's motion, so it may also stretch others.", "The magnetic order has less symmetry than the atoms, and the modes are averaged over its domains, so any splitting that it causes is left out.", "The lines are at their harmonic, transverse frequencies, and a negative one is imaginary. Stability away from Γ wasn't calculated. Intensities are areas, averaged over directions and for a mole of the formula as it's written. A relative one has the largest as 100, and is null where symmetry forbids the line. Only the main shares of the kinetic energy are given.", "The remaining notes are on the crystal's structure and ground state.", "In our tests on oxides, the gap in r²SCAN with a U missed measured ones by 0.5 eV on average, and was about as often too wide as too narrow.", "r²SCAN+U can choose the wrong magnetic order, or give one to a crystal that really has none."], "caution": "Some of these results are doubtful; see the notes after them.", "values": {"infrared_active_lines": 30, "strongest_line_cm-1": null, "as_calculated_for_the_unstable_structure": {"strongest_line_cm-1": 623, "its_intensity_km_per_mol": 1967, "total_intensity_km_per_mol": 11060, "highest_polar_longitudinal_frequency_cm-1": 929, "lines": [{"frequency_cm-1": -21, "symmetry": "Au", "relative_intensity": 3, "raman_active": false, "kinetic_energy": "Gd 71%, O 22%"}, {"frequency_cm-1": 49, "symmetry": "Ag", "relative_intensity": null, "raman_active": true, "kinetic_energy": "Gd 85%"}, {"frequency_cm-1": 74, "symmetry": "Ag", "relative_intensity": null, "raman_active": true, "kinetic_energy": "Gd 82%"}, {"frequency_cm-1": 101, "symmetry": "Au", "relative_intensity": 1, "raman_active": false, "kinetic_energy": "Gd 86%"}, {"frequency_cm-1": 102, "symmetry": "Ag", "relative_intensity": null, "raman_active": true, "kinetic_energy": "Gd 84%"}, {"frequency_cm-1": 105, "symmetry": "Ag", "relative_intensity": null, "raman_active": true, "kinetic_energy": "Gd 89%"}, {"frequency_cm-1": 113, "symmetry": "Ag", "relative_intensity": null, "raman_active": true, "kinetic_energy": "Gd 78%"}, {"frequency_cm-1": 116, "symmetry": "Au", "relative_intensity": 6, "raman_active": false, "kinetic_energy": "Gd 75%, O 16%"}, {"frequency_cm-1": 143, "symmetry": "Ag", "relative_intensity": null, "raman_active": true, "kinetic_energy": "Gd 78%, O 17%"}, {"frequency_cm-1": 151, "symmetry": "Au", "relative_intensity": 10, "raman_active": false, "kinetic_energy": "O 46%, Gd 35%, V 19%"}, {"frequency_cm-1": 153, "symmetry": "Ag", "relative_intensity": null, "raman_active": true, "kinetic_energy": "O 65%, V 21%", "motion": "bends V₄O₁₄ groups"}, {"frequency_cm-1": 159, "symmetry": "Au", "relative_intensity": 17, "raman_active": false, "kinetic_energy": "O 52%, V 25%, Gd 23%"}, {"frequency_cm-1": 162, "symmetry": "Ag", "relative_intensity": null, "raman_active": true, "kinetic_energy": "O 69%, V 27%", "motion": "turns V₄O₁₄ groups"}, {"frequency_cm-1": 164, "symmetry": "Au", "relative_intensity": 13, "raman_active": false, "kinetic_energy": "O 60%, Gd 22%, V 18%"}, {"frequency_cm-1": 179, "symmetry": "Ag", "relative_intensity": null, "raman_active": true, "kinetic_energy": "O 67%, V 22%", "motion": "bends V₄O₁₄ groups"}, {"frequency_cm-1": 191, "symmetry": "Au", "relative_intensity": 10, "raman_active": false, "kinetic_energy": "O 52%, V 29%, Gd 19%", "motion": "bends V₄O₁₄ groups"}, {"frequency_cm-1": 193, "symmetry": "Ag", "relative_intensity": null, "raman_active": true, "kinetic_energy": "O 54%, V 37%", "motion": "turns V₄O₁₄ groups"}, {"frequency_cm-1": 205, "symmetry": "Au", "relative_intensity": 5, "raman_active": false, "kinetic_energy": "O 72%, V 16%", "motion": "bends V₄O₁₄ groups"}, {"frequency_cm-1": 207, "symmetry": "Au", "relative_intensity": 10, "raman_active": false, "kinetic_energy": "O 54%, Gd 24%, V 22%", "motion": "bends V₄O₁₄ groups"}, {"frequency_cm-1": 211, "symmetry": "Ag", "relative_intensity": null, "raman_active": true, "kinetic_energy": "O 78%", "motion": "stretches Gd–O"}, {"frequency_cm-1": 217, "symmetry": "Au", "relative_intensity": 0, "raman_active": false, "kinetic_energy": "O 67%, V 19%", "motion": "bends V₄O₁₄ groups"}, {"frequency_cm-1": 224, "symmetry": "Ag", "relative_intensity": null, "raman_active": true, "kinetic_energy": "O 63%, V 28%", "motion": "bends V₄O₁₄ groups"}, {"frequency_cm-1": 232, "symmetry": "Au", "relative_intensity": 12, "raman_active": false, "kinetic_energy": "O 68%, Gd 17%", "motion": "bends V₄O₁₄ groups"}, {"frequency_cm-1": 233, "symmetry": "Ag", "relative_intensity": null, "raman_active": true, "kinetic_energy": "O 69%, V 20%", "motion": "bends V₄O₁₄ groups"}, {"frequency_cm-1": 240, "symmetry": "Ag", "relative_intensity": null, "raman_active": true, "kinetic_energy": "O 69%, V 26%", "motion": "bends V₄O₁₄ groups"}, {"frequency_cm-1": 242, "symmetry": "Au", "relative_intensity": 4, "raman_active": false, "kinetic_energy": "O 63%, V 28%", "motion": "bends V₄O₁₄ groups"}, {"frequency_cm-1": 263, "symmetry": "Ag", "relative_intensity": null, "raman_active": true, "kinetic_energy": "O 69%, V 21%", "motion": "bends V₄O₁₄ groups"}, {"frequency_cm-1": 266, "symmetry": "Au", "relative_intensity": 16, "raman_active": false, "kinetic_energy": "O 66%, V 32%", "motion": "bends V₄O₁₄ groups"}, {"frequency_cm-1": 280, "symmetry": "Ag", "relative_intensity": null, "raman_active": true, "kinetic_energy": "O 70%, V 26%", "motion": "bends V₄O₁₄ groups"}, {"frequency_cm-1": 281, "symmetry": "Au", "relative_intensity": 6, "raman_active": false, "kinetic_energy": "O 81%, V 17%", "motion": "bends V₄O₁₄ groups"}, {"frequency_cm-1": 291, "symmetry": "Ag", "relative_intensity": null, "raman_active": true, "kinetic_energy": "O 79%, V 17%", "motion": "bends V₄O₁₄ groups"}, {"frequency_cm-1": 300, "symmetry": "Au", "relative_intensity": 0, "raman_active": false, "kinetic_energy": "O 81%, V 16%", "motion": "bends V₄O₁₄ groups"}, {"frequency_cm-1": 307, "symmetry": "Ag", "relative_intensity": null, "raman_active": true, "kinetic_energy": "O 67%, V 30%", "motion": "bends V₄O₁₄ groups"}, {"frequency_cm-1": 315, "symmetry": "Au", "relative_intensity": 3, "raman_active": false, "kinetic_energy": "O 80%, V 18%", "motion": "bends V₄O₁₄ groups"}, {"frequency_cm-1": 327, "symmetry": "Au", "relative_intensity": 10, "raman_active": false, "kinetic_energy": "O 90%", "motion": "bends V₄O₁₄ groups"}, {"frequency_cm-1": 333, "symmetry": "Ag", "relative_intensity": null, "raman_active": true, "kinetic_energy": "O 87%", "motion": "bends V₄O₁₄ groups"}, {"frequency_cm-1": 347, "symmetry": "Ag", "relative_intensity": null, "raman_active": true, "kinetic_energy": "O 74%, V 26%", "motion": "bends V₄O₁₄ groups"}, {"frequency_cm-1": 364, "symmetry": "Au", "relative_intensity": 1, "raman_active": false, "kinetic_energy": "O 81%, V 18%", "motion": "bends V₄O₁₄ groups"}, {"frequency_cm-1": 373, "symmetry": "Au", "relative_intensity": 26, "raman_active": false, "kinetic_energy": "O 87%", "motion": "bends V₄O₁₄ groups"}, {"frequency_cm-1": 374, "symmetry": "Ag", "relative_intensity": null, "raman_active": true, "kinetic_energy": "O 76%, V 23%", "motion": "bends V₄O₁₄ groups"}, {"frequency_cm-1": 385, "symmetry": "Ag", "relative_intensity": null, "raman_active": true, "kinetic_energy": "O 73%, V 26%", "motion": "bends V₄O₁₄ groups"}, {"frequency_cm-1": 388, "symmetry": "Au", "relative_intensity": 6, "raman_active": false, "kinetic_energy": "O 75%, V 24%", "motion": "bends V₄O₁₄ groups"}, {"frequency_cm-1": 409, "symmetry": "Ag", "relative_intensity": null, "raman_active": true, "kinetic_energy": "O 63%, V 36%", "motion": "bends V₄O₁₄ groups"}, {"frequency_cm-1": 446, "symmetry": "Au", "relative_intensity": 11, "raman_active": false, "kinetic_energy": "O 92%", "motion": "stretches V–O"}, {"frequency_cm-1": 453, "symmetry": "Ag", "relative_intensity": null, "raman_active": true, "kinetic_energy": "O 88%", "motion": "stretches V–O"}, {"frequency_cm-1": 483, "symmetry": "Ag", "relative_intensity": null, "raman_active": true, "kinetic_energy": "O 93%", "motion": "bends V₄O₁₄ groups"}, {"frequency_cm-1": 484, "symmetry": "Au", "relative_intensity": 70, "raman_active": false, "kinetic_energy": "O 82%, V 18%", "motion": "stretches V–O"}, {"frequency_cm-1": 528, "symmetry": "Au", "relative_intensity": 9, "raman_active": false, "kinetic_energy": "O 94%", "motion": "bends V₄O₁₄ groups"}, {"frequency_cm-1": 534, "symmetry": "Ag", "relative_intensity": null, "raman_active": true, "kinetic_energy": "O 94%", "motion": "stretches V–O"}, {"frequency_cm-1": 603, "symmetry": "Ag", "relative_intensity": null, "raman_active": true, "kinetic_energy": "O 83%, V 17%", "motion": "stretches V–O"}, {"frequency_cm-1": 606, "symmetry": "Au", "relative_intensity": 69, "raman_active": false, "kinetic_energy": "O 75%, V 24%", "motion": "stretches V–O"}, {"frequency_cm-1": 623, "symmetry": "Au", "relative_intensity": 100, "raman_active": false, "kinetic_energy": "O 67%, V 33%", "motion": "stretches V–O"}, {"frequency_cm-1": 638, "symmetry": "Ag", "relative_intensity": null, "raman_active": true, "kinetic_energy": "O 77%, V 23%", "motion": "stretches V–O"}, {"frequency_cm-1": 674, "symmetry": "Ag", "relative_intensity": null, "raman_active": true, "kinetic_energy": "O 75%, V 25%", "motion": "stretches V–O antisymmetrically"}, {"frequency_cm-1": 675, "symmetry": "Au", "relative_intensity": 44, "raman_active": false, "kinetic_energy": "O 77%, V 23%", "motion": "stretches V–O"}, {"frequency_cm-1": 682, "symmetry": "Au", "relative_intensity": 20, "raman_active": false, "kinetic_energy": "O 74%, V 25%", "motion": "stretches V–O"}, {"frequency_cm-1": 701, "symmetry": "Ag", "relative_intensity": null, "raman_active": true, "kinetic_energy": "O 80%, V 20%", "motion": "stretches V–O"}, {"frequency_cm-1": 752, "symmetry": "Au", "relative_intensity": 20, "raman_active": false, "kinetic_energy": "O 91%", "motion": "stretches V–O"}, {"frequency_cm-1": 758, "symmetry": "Ag", "relative_intensity": null, "raman_active": true, "kinetic_energy": "O 71%, V 29%", "motion": "stretches V–O antisymmetrically"}, {"frequency_cm-1": 775, "symmetry": "Au", "relative_intensity": 15, "raman_active": false, "kinetic_energy": "O 87%", "motion": "stretches V–O"}, {"frequency_cm-1": 778, "symmetry": "Ag", "relative_intensity": null, "raman_active": true, "kinetic_energy": "O 99%", "motion": "stretches V–O"}, {"frequency_cm-1": 862, "symmetry": "Au", "relative_intensity": 44, "raman_active": false, "kinetic_energy": "O 77%, V 23%", "motion": "stretches V–O"}, {"frequency_cm-1": 879, "symmetry": "Ag", "relative_intensity": null, "raman_active": true, "kinetic_energy": "O 80%, V 19%", "motion": "stretches V–O"}]}}, "structure": {"cell": {"a": 6.733, "b": 6.869, "c": 6.933, "alpha": 87.02, "beta": 63.43, "gamma": 85.34}, "sites": [["Gd", "2i", 0.2224, 0.4093, 0.2227], ["Gd", "2i", 0.2437, 0.8452, 0.828], ["V", "2i", 0.2242, 0.9274, 0.3469], ["V", "2i", 0.3111, 0.3368, 0.7076], ["O", "2i", 0.0195, 0.8854, 0.6382], ["O", "2i", 0.1408, 0.1819, 0.9313], ["O", "2i", 0.1528, 0.4633, 0.5912], ["O", "2i", 0.2327, 0.7594, 0.1743], ["O", "2i", 0.3791, 0.5154, 0.8524], ["O", "2i", 0.403, 0.1312, 0.236], ["O", "2i", 0.4451, 0.8099, 0.445]], "relaxed_in": "r²SCAN+U (U = 1 eV on V)", "starting_structure": "a calculated one from the Alexandria database"}, "ground_state": {"method": "r²SCAN+U", "program": "dft", "energy_above_hull_meV_per_atom": 80, "magnetic_order": "ferrimagnetic", "kind_of_order_is_decided_in_this_method": false}, "notes_on_the_results": {"notes": ["No line or strength counts as a value, since the structure is unstable.", "The Born charges, as means over directions and each element's atoms, are 4.33 for Gd, 3.89 for V and −2.35 for O. A line's dipole needn't follow from the mean Born charges, since their principal values run from 3.07 to 4.54 for V and from −4.38 to −0.90 for O.", "An imaginary frequency means that in r²SCAN+U the crystal would distort along that vibration. Moving the atoms along the vibration at 21i cm⁻¹ would lower the space group to P1.", "The remaining notes are on the crystal's structure and ground state.", "Another structure of this formula, one from the Materials Project in space group Fd-3m, lies 18 meV per atom below the crystal.", "The magnetic order is undecided, since the lowest states are too close to rank with confidence.", "The gap depends on the order: in r²SCAN+U and on the same k-points, another state, with opposed spins and no net moment, has a gap that is 0.12 eV wider."]}, "run_times": {"this_property": ["r²SCAN+U finite-difference Γ-point phonons with their ground state (22 atoms, 120 k-points, spin-polarised): 2.7 h on 16 vCPUs (Intel Xeon 6975P-C).", "r²SCAN+U finite-difference Γ-point phonons with their ground state (22 atoms, 336 k-points, spin-polarised): 42 min on one H100 GPU.", "r²SCAN+U single point with Berry-phase polarisation, 52 runs (22 atoms, 6×6×6 k-mesh, spin-polarised): 49 to 82 s each on one H100 GPU, summing to 44 min.", "r²SCAN+U single point with Berry-phase polarisation, 81 runs (22 atoms, 6×6×6 k-mesh, spin-polarised): 3.0 to 31 min each on 16 vCPUs, summing to 9.3 h.", "HSE06 single point (22 atoms, 36 k-points, spin-polarised): 16 min on 16 vCPUs (Intel Xeon).", "HSE06 DFPT permittivity and Born charges with their ground state, with its SCF unconverged (22 atoms, 36 k-points, spin-polarised): 3.0 min on 32 vCPUs (Intel Xeon).", "HSE06 DFPT permittivity and Born charges with their ground state (22 atoms, 36 k-points, spin-polarised): 56 min on 32 vCPUs (AMD EPYC).", "Together these used 228 vCPU-hours and 86 min of an H100."]}}